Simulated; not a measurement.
{"formula": "Sr2IrN", "space_group": "I-42d", "property": "plasma frequency and Fermi velocity", "method": {"name": "r²SCAN+rVV10", "program": "The DFT code and BoltzTraP2 26.3.1", "known_error": "In our tests on 28 metals, its plasma frequencies missed the measured ones by 13% in the median and were mostly too high, most of all in the magnets Fe and FeSn, at 1.7 and 2.6 times the measured."}, "notes": ["BoltzTraP2 interpolated the bands from 110 irreducible k-points. The sums over the Fermi surface are at 300 K, without spin–orbit coupling. The plasma frequency is Drude's, unscreened. All electrons are taken to have one mean free path λ, which isn't calculated. Correlations that make electrons heavier are left out."], "caution": "Some of these results are doubtful; see the notes after them.", "values": {"plasma_frequency_eV": 4.01, "rms_fermi_velocity_1e5_m_per_s": 5.66, "resistivity_times_mean_free_path_1e-16_ohm_m2": 18.7, "lowest_plasma_frequency_eV": 1.67, "highest_plasma_frequency_eV": 6.54, "resistivity_times_mean_free_path_along_best_axis_1e-16_ohm_m2": 7.43, "resistivity_times_mean_free_path_along_worst_axis_1e-16_ohm_m2": 76.5}, "structure": {"cell": {"a": 10.594, "c": 3.776}, "sites": [["Sr", "8d", 0.4517, 0.25, 0.125], ["Ir", "4a", 0, 0, 0], ["N", "4b", 0, 0, 0.5]], "relaxed_in": "r²SCAN+rVV10", "starting_structure": "a calculated one from the Open Quantum Materials Database"}, "ground_state": {"method": "r²SCAN+rVV10", "program": "dft", "energy_above_hull_meV_per_atom": 35, "magnetic_order": "none"}, "notes_on_the_results": {"notes": ["The plasma frequency is 1.67 eV in the ab plane and 6.54 along c, with a root mean square of 4.01. On their own k-mesh, these sums have 0.51 states per eV and atom at the Fermi level.", "The resistivity times λ is 76.5 × 10⁻¹⁶ Ω m² in the ab plane and 7.43 along c, with a harmonic mean of 18.7.", "Its free electrons move almost only along one direction. Such a metal often opens a gap by a Peierls distortion, which needs a larger cell or less symmetry than the relaxation allows.", "The remaining notes are on the crystal's structure and ground state.", "Another structure of this formula, one from Alexandria in space group P4/mmm, lies 28 meV per atom below the crystal."]}, "run_times": {"this_property": ["r²SCAN+rVV10 single point with band energies, 3 runs (8 atoms, 375 k-points): from 11 s (bands at 48 k-points) to 15 s (bands at 110 k-points) on 16 vCPUs (AMD EPYC), summing to 40 s.", "BoltzTraP2, band interpolation and Boltzmann transport, 2 runs (8 atoms, 7 bands): 4 s (48 irreducible k-points) and 4 s (110 irreducible k-points) on 4 vCPUs (AMD EPYC).", "Together these used 11 vCPU-minutes."]}}